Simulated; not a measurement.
{"formula": "Lu2GeI2", "space_group": "R-3m", "property": "effective masses", "method": {"name": "r²SCAN+rVV10 without spin–orbit coupling or phonons, as the bare bands' conductivity masses, averaged over each edge's carriers at 300 K", "program": "The DFT code and BoltzTraP2 26.3.1", "known_error": "In our tests against HSE06 with spin–orbit coupling, r²SCAN's mean masses were 8% off for the electrons of 12 semiconductors and 13% off for the holes of nine, which were mostly too light."}, "notes": ["A carrier's mass is the harmonic mean over directions.", "The distance to the next band is the least at one k-point, among the states within 0.1 eV of the edge.", "Spin–orbit coupling on its heavy atoms can change the masses markedly.", "Spin–orbit coupling splits a degenerate valence top, and can make the holes' density-of-states mass lighter.", "Coordinates of k are in the reciprocal axes of the conventional cell.", "The remaining notes are on the crystal's structure and ground state.", "With spin–orbit coupling a gap in r²SCAN+rVV10 is usually too narrow, so it needn't be nearer the real one than the gap without."], "caution": "The crystal's structure or ground state is in some doubt; see the notes after the results.", "values": {"electron_mass_mₑ": 0.35, "electron_masses_by_direction_mₑ": {"in the ab plane": 0.24, "along c": 9.7}, "electron_density_of_states_mass_mₑ": 1.8, "effective_density_of_conduction_states_at_300_K_per_cm3": 6.2e+19, "conduction_bottom_at": "zone-boundary point k = (0.5, 0, 0.5)", "distance_to_the_next_conduction_band_eV": 2.44, "hole_mass_mₑ": 0.76, "hole_masses_by_direction_mₑ": {"in the ab plane": 0.52, "along c": 9.2}, "hole_density_of_states_mass_mₑ": 1.7, "effective_density_of_valence_states_at_300_K_per_cm3": 5.7e+19, "valence_top_at": "Γ", "distance_to_the_next_valence_band_eV": 0.0}, "structure": {"cell": {"a": 4.124, "c": 31.185}, "sites": [["Lu", "6c", 0, 0, 0.3812], ["Ge", "3a", 0, 0, 0], ["I", "6c", 0, 0, 0.2223]], "relaxed_in": "r²SCAN+rVV10", "starting_structure": "a calculated one, made by putting other elements into a structure from the Materials Project or the Crystallography Open Database and relaxing it with the learned potential PET-OMat"}, "ground_state": {"method": "r²SCAN+rVV10", "program": "dft", "energy_above_hull_meV_per_atom": 0, "magnetic_order": "none"}, "notes_on_the_results": {"notes": ["Two bands meet at the valence top, to within 5 meV.", "The remaining notes are on the crystal's structure and ground state.", "In r²SCAN+rVV10, a gap as narrow as this crystal's is often half the real one, or less."]}, "run_times": {"this_property": ["r²SCAN+rVV10 single point with band energies (5 atoms, 169 k-points, bands at 49 k-points): 12 s on 4 vCPUs (AMD EPYC).", "r²SCAN+rVV10 single point with band energies, 5 runs (5 atoms, 169 k-points): from 7 s to 12 s (both of those: bands at 320 k-points) on 16 vCPUs (AMD EPYC), summing to 48 s.", "BoltzTraP2, band interpolation and Boltzmann transport (5 atoms, 3 bands, 705 irreducible k-points): 29 s on 4 vCPUs (Intel Xeon).", "Together these used 16 vCPU-minutes."]}}